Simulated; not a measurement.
{"formula": "BaCa(CO3)2", "space_group": "P321", "property": "orbital make-up of the electronic states", "method": {"name": "r²SCAN, with Löwdin's projections of the states", "program": "our DFT code", "known_error": "In our tests on 61 crystals, our DFT code and VASP agreed within 0.05 eV on a centre and 1 point on a share nine times in ten, but another choice of orbitals often changes a share by 10 to 60% of itself, and typically moves a centre by 0.1 eV, or by 0.3 for an early metal's d and 0.7 for a metal's p."}, "notes": ["Our DFT code projects the states on free atoms' orbitals, made orthogonal by Löwdin's method, and our own script averages over energy, so counts and shares are approximate.", "A shell's centre is the mean energy of the middle 80% of its filled states, over all its element's atoms, and its marks are the means around their 10% and 90% points. Its count includes its share of the bonds, so a formally empty shell has one too.", "What a shell has below the lowest energy that is counted, as in the 2s bands of N, O and F, is left out, so its count can be short.", "Energies are from the valence-band top, and states are counted down to −12 eV, or −17 for Ba 5p. A shell may have gaps between its marks, so its centre is a mean and needn't be a level. Weight in a distant band can pull a mark far out, and the centre too.", "The shares of the highest filled and the lowest empty state are means over any states that are degenerate with them. Those within 0.3 eV can differ, since a flatter band nearby can outweigh that state.", "The rest of the states lies in shells that aren't named, such as most elements' outer s, or in no orbital, as between the atoms. Most metals' empty p shells aren't projected on, so their neighbours' counts and shares take in part of that weight.", "The empty d shells of Ba and Ca are projected on for the shares, and not for the counts.", "The d shells of Ba and Ca are wide enough to take in part of the neighbours' states, so their weight in the filled states can be too high.", "These states are calculated without spin–orbit coupling, which would split Ba 5p.", "The remaining notes are on the crystal's structure and ground state.", "The gap in r²SCAN is typically 20 to 30% too narrow, by our tests."], "structure": {"cell": {"a": 8.69, "c": 6.125}, "sites": [["Ba", "3e", 0.3122, 0, 0], ["Ca", "3f", 0.6387, 0, 0.5], ["C", "2c", 0, 0, 0.2656], ["C", "2d", "1/3", "2/3", 0.1833], ["C", "2d", "1/3", "2/3", 0.6439], ["O", "6g", 0.0051, 0.8547, 0.2593], ["O", "6g", 0.1791, 0.6539, 0.1807], ["O", "6g", 0.1902, 0.5139, 0.6401]], "relaxed_in": "r²SCAN", "starting_structure": "a measured one from the Crystallography Open Database"}, "values": {"filled_shells": {"Ba 5p": {"electrons_per_atom": 6.0, "centre_eV": -10.45, "lower_mark_eV": -10.6, "upper_mark_eV": -8.8}, "C 2p": {"electrons_per_atom": 1.4, "centre_eV": -5.94, "lower_mark_eV": -6.6, "upper_mark_eV": -5.0}, "O 2p": {"electrons_per_atom": 4.9, "centre_eV": -3.08, "lower_mark_eV": -6.9, "upper_mark_eV": -0.7}}, "shares_within_0.3_eV_of_the_valence_band_top_percent": {"O 2p": 97, "Ba 5d": 2, "the rest": 1}, "shares_within_0.3_eV_of_the_conduction_band_bottom_percent": {"C 2p": 40, "O 2p": 20, "Ba 5d": 19, "Ca 3d": 14, "the rest": 7}, "shares_of_the_highest_filled_state_percent": {"O 2p": 99, "the rest": 1}, "shares_of_the_lowest_empty_state_percent": {"C 2p": 40, "Ba 5d": 21, "O 2p": 17, "Ca 3d": 14, "the rest": 8}}, "ground_state": {"method": "r²SCAN", "program": "our DFT code", "energy_above_hull_meV_per_atom": 0, "magnetic_order": "none"}, "notes_on_the_results": {"notes": ["The highest energy at which Ba 5p holds most of the states is −10.28 eV, and the next band begins 1.85 eV above that."]}, "run_times": {"this_property": ["Our DFT code, r²SCAN single point with density of states, 2 runs (30 atoms, 4×4×4 k-mesh, 576-point k-mesh for the density of states): 63 to 95 s each on 16 vCPUs.", "Of these, the runs added for the analysis of the shells (methods run: r²SCAN) used 25 vCPU-minutes.", "Of these, the runs added for the analysis of the band edges (methods run: r²SCAN) used 17 vCPU-minutes.", "A calculation may also rest on runs that weren't added for it."]}}